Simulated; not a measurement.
{"formula": "Er2Os3Ga10", "space_group": "P4/mbm", "property": "electric field gradients and quadrupole couplings", "method": {"name": "r²SCAN", "program": "our DFT code", "known_error": "These runs use's own PAW data, which differ from the ground state's."}, "notes": ["The gradients are for atoms at rest. Vzz is the tensor's principal value of largest size. A coupling is the size of eQVzz/h, for the isotope's tabulated quadrupole moment Q (Stone, IAEA, INDC(NDS)-0833, 2021). A site's number counts its element's sites in the structure's order.", "Spin–orbit coupling is left out, which can move the gradients at and beside Os. In our tests it moved some heavy elements' by next to nothing, and Bi's in Bi₂Se₃ by over half.", "In our tests on five metals of lanthanides with 4f in the core, each relaxed in both codes, our DFT code's and VASP's gradients at atoms other than the lanthanide and Pt differed by up to a quarter, and small ones and their asymmetries by more.", "Any hyperfine field from the 4f moments of Er is left out.", "The remaining notes are on the crystal's structure and ground state.", "Er is calculated as trivalent, with its 4f electrons held in the core, so their moment and levels are left out. Its PAW file is pslibrary's, regenerated with an added f projector that was set by agreement with VASP.", "The ground state's values with spin–orbit coupling are our DFT code's without it, plus the changes that VASP finds in r²SCAN, since our DFT code can't add it with our PAW files that hold 4f electrons in the core."], "caution": "Some of these results are doubtful; see the notes after them.", "structure": {"cell": {"a": 8.806, "c": 6.355}, "sites": [["Er", "4g", 0.1829, 0.6829, 0], ["Os", "2a", 0, 0, 0], ["Os", "4h", 0.1787, 0.6787, 0.5], ["Ga", "4f", 0, 0.5, 0.2844], ["Ga", "16l", 0.061, 0.2069, 0.2935]], "relaxed_in": "r²SCAN", "starting_structure": "a calculated one from the Materials Project"}, "values": {"sites": {"Er": {"Vzz_1e21_V_per_m2": null}, "Os1": {"Vzz_1e21_V_per_m2": 3.73, "asymmetry": 0.0, "Vzz_axis": "along c", "isotope": "189Os", "quadrupole_coupling_size_MHz": 77.6, "highest_NQR_line_MHz": 38.8}, "Os2": {"Vzz_1e21_V_per_m2": -2.0, "asymmetry": 0.35, "Vzz_axis": "along c", "isotope": "189Os", "quadrupole_coupling_size_MHz": 41.6, "highest_NQR_line_MHz": 21.2}, "Ga1": {"Vzz_1e21_V_per_m2": -7.79, "asymmetry": 0.09, "isotope": "69Ga", "quadrupole_coupling_size_MHz": 32.2, "highest_NQR_line_MHz": 16.1}, "Ga2": {"Vzz_1e21_V_per_m2": 9.78, "asymmetry": 0.1, "isotope": "69Ga", "quadrupole_coupling_size_MHz": 40.5, "highest_NQR_line_MHz": 20.3}}}, "ground_state": {"method": "r²SCAN", "program": "our DFT code", "energy_above_hull_meV_per_atom": 0, "magnetic_order_without_4f_moments": "none"}, "notes_on_the_results": {"notes": ["In 10²¹ V/m², Vzz comes out as +17.0 (asymmetry 0.46) at Er. That isn't given as a value, since the 4f electrons are frozen as a round shell, which leaves out their own gradient.", "By Löwdin's projections in our DFT code, Os1's d orbitals hold 7.17 electrons, and dxy + dx²−y² − (dxz + dyz)/2 − dz² is +0.05, with z along the axis of Vzz; Os2's d orbitals hold 7.20 electrons, and dxy + dx²−y² − (dxz + dyz)/2 − dz² is −0.07, with z along the axis of Vzz. These counts move charge from anions to cations, so they compare only between sites with like neighbours, and to about 0.03 electron. A positive imbalance makes Vzz more positive, but uneven p orbitals, which aren't counted, often outweigh it.", "At Ga1 and Ga2, a coarser mesh of k-points may change the gradient by up to a quarter, or by 0.04 × 10²¹ V/m² where it is small.", "We haven't compared a gradient at Os1 and Os2 with measurement, so the known error doesn't cover it."]}, "run_times": {"this_property": ["Our DFT code, r²SCAN single point with electric field gradients (30 atoms, 200 k-points): 80 s on 4 vCPUs (Intel Xeon).", "Our DFT code, r²SCAN single point with electric field gradients on a coarser k-mesh as a check (30 atoms, 175 k-points): 2.3 min on 4 vCPUs (Intel Xeon).", "Our DFT code, r²SCAN single point (30 atoms, 180 k-points): 54 s on 16 vCPUs (Intel Xeon).", "Together these used 29 vCPU-minutes."]}}